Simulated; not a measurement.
{"formula": "SrCu5Au7", "space_group": "Imm2", "property": "optical response and colour of a metal", "method": {"name": "r²SCAN", "program": "dft", "known_error": "In our tests on 21 metals, its reflectance near 633 nm missed the measured one by 4 percentage points in the median, but by 19 to 28 in copper, TiN and AuAl₂, and in an earlier test by 38 in VN."}, "notes": ["The spectrum is that of independent particles, without local fields or spin–orbit coupling. The free electrons' damping isn't calculated, but taken as 0.1 eV. The transitions between bands are smeared by 0.1 eV, and their lifetimes, which would smooth peaks and dips, are left out.", "A reflectance is a flat surface's at normal incidence, and the colour is that of its mirror reflection in daylight. They and ε are means over polarisations. The film is free-standing and has that mean ε, and the sunlight is AM1.5G. The sphere is far smaller than the wavelength, and a value for a range is a mean over photon energy.", "r²SCAN puts the filled d bands of Cu and Au too high, so any transitions from them begin too low, in a true metal by some tenths of an eV.", "The lowest plasmon is taken as the first energy at which ε₁ rises through zero with an ε₂ under 2, or under 5 if that zero is sharp."], "structure": {"cell": {"a": 5.231, "b": 9.048, "c": 9.079}, "sites": [["Sr", "2a", 0, 0, 0], ["Cu", "2b", 0, 0.5, 0.2622], ["Cu", "8e", 0.2486, 0.255, 0.2466], ["Au", "2a", 0, 0, 0.3437], ["Au", "2a", 0, 0, 0.6622], ["Au", "2b", 0, 0.5, 0.7227], ["Au", "4d", 0, 0.2885, 0.4922], ["Au", "4d", 0, 0.3441, 0.0019]], "relaxed_in": "r²SCAN", "starting_structure": "a calculated one from the Alexandria database"}, "values": {"unscreened_plasma_energy_of_free_electrons_eV": 4.99, "least_unscreened_plasma_energy_over_polarisations_eV": 4.41, "polarisation_of_plasmon_and_onset": "along c", "lowest_plasmon_eV": null, "interband_onset_eV": null, "reflectance_percent": {"450 nm": 52, "550 nm": 60, "633 nm": 69, "650 nm": 70}, "permittivity_at_633_nm": {"ε1": -10, "ε2": 11}, "interband_ε2": {"0.5 eV": 125, "0.75 eV": 78, "1 eV": 48, "1.25 eV": 25, "1.5 eV": 15, "2 eV": 11, "3 eV": 8.5, "5 eV": 4.4}, "plasmonic_quality_−ε1/ε2_at_633_nm": 0.94, "colour_CIELAB": {"L*": 83, "a*": 3, "b*": 8, "C*": 9}, "sunlight_absorbed_by_an_opaque_piece_percent": 28, "daylight_through_a_10_nm_film_percent": 36, "width_of_hyperbolic_range_eV": 0.0, "absorption_of_a_small_sphere_in_water_um2_per_um3": {"400 to 700 nm": 25, "700 to 1350 nm": 3.1}, "mean_interband_ε2_from_800_to_2500_nm": 53}, "ground_state": {"method": "r²SCAN", "program": "dft", "energy_above_hull_meV_per_atom": 26, "magnetic_order": "none"}, "notes_on_the_results": {"notes": ["The free electrons' plasma energy is 4.99 eV (4.4 along a, 5.2 along b and 5.3 along c). The plasmon is given for light polarised along c, where the crystal conducts best. That polarisation's ε₁ first rises through zero at 7.05 eV, but with an ε₂ of 3.1 that is too damped to count as a plasmon. With such a loss a zero counts only if its width is under a fifth of its energy, and this one's width is 6.20 eV. That polarisation has no plasmon up to 23 eV.", "For light polarised along c, the ε₂ of the transitions between bands is already over 1 at 0.3 eV, the lowest energy that is looked at, so no onset is given.", "At 633 nm, depending on the polarisation, it reflects 64% along a, 70% along b and 71% along c, a contrast of 7 points.", "The absorption of a small sphere of it in water has no strong, clear peak between 0.5 and 5 eV, but rises to 103 μm² per μm³ by 5 eV. The sphere's plasmon needs ε₁ near −3.5 and a small ε₂.", "From 6.70 eV to 7.39 eV, ε₁ is negative for one polarisation and positive for another. But to count as hyperbolic it has to be larger in size than ε₂ in both, and no such range is 0.05 eV wide. Within that stretch it comes nearest at 7.16 eV, where ε is −0.18 + 2.8i along a, 0.19 + 2.9i along b and 0.10 + 3.0i along c."]}, "run_times": {"this_property": ["r²SCAN single point with independent-particle optics (13 atoms, 320 k-points, 80-point k-mesh for the optics, 191 bands, k·p interpolation between the k-points): 91 s on 4 vCPUs (AMD EPYC)."]}}